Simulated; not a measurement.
{"property": "charge levels of a point defect", "host": "diamond", "formula": "C", "space_group": "Fd-3m", "defect": "a vacancy of C", "symbol": "v_C", "method": "The defects' values and the gaps are calculated by DFT, and not measured. The main ones are the hybrid HSE06's, with r²SCAN's beside them where those were obtained. The program is the DFT code, a plane-wave PAW code, at 420 eV, with one mean-value k-point in each supercell. In every functional the cell is held at r²SCAN's lattice, and the host's sites and the distances between them are r²SCAN's. At each charge r²SCAN relaxed many starts in the small cell (sites, bonds made or broken, spins and random moves), and the best of those in the main cell. HSE06 then relaxed the best few at the charges that might be stable, with further starts where a carrier might settle on one atom. In the main cell the lowest states' energies add r²SCAN's change from that k-point to a 2×2×2 mesh. Charged cells have Kumagai and Oba's correction (Phys. Rev. B 89, 195205), by our own code, with the static permittivity. Band edges are the perfect crystal's in the same functional, a hybrid's from a coarse mesh plus r²SCAN's change to a fine one, and they aren't shifted to the measured gap. As a check of the size, r²SCAN's lowest structures were relaxed again in the large cell. There is no spin–orbit coupling, dispersion term or vibrational energy. Each run's spin is collinear and fixed. Open shells with no net spin were tried only on dangling bonds in a covalent crystal, or where some moments had turned over by themselves. Holes on separate anions were mostly tried only with parallel spins, so their net spin is undecided.", "known_error": "Against 60 measured levels of pairs, most of them in Si and none a deep one in an oxide, this method's HSE06 missed by 0.09 eV on average and by at most 0.42, so close levels or spins may be in the wrong order, and 14 of the 60 came out metastable or at or beyond a band's edge. Against 18 measured binding energies HSE06 missed by 0.21 eV on average and by at most 0.74, nearly always binding too strongly. Other functionals' values weren't checked against measurements. Levels in wide-gap oxides and nitrides are probably less sure, since they move with the share of exact exchange. The large cell moved about 95% of r²SCAN's levels and bindings by 0.09 eV or less, though it tends to move a layered host's further. Searching 61 defects again, with three times the random moves, found a lower state in HSE06 for 5 of them, by 0.2 to 0.5 eV, and at 7 of 183 stable charges.", "definitions": "Each charge has the lowest sites, shape and spin that were found for it, so a level may join states on unlike sites. Levels are thermodynamic. Stable charges, structures and unlabelled values are HSE06's. A level at or just beyond an edge is of a localised state, and may lie inside the real gap, above all where HSE06's is too narrow. Another functional's values are for the same charges, from its own valence band, and may lie outside its own gap. They're left out where no such state was obtained in it, or its lowest isn't counted. A state isn't counted if a carrier has over 30% of its weight spread on the far half of the atoms, so shallow, hydrogen-like levels are missing, and such a donor or acceptor shows as charged across the gap. Nor is one in which the host breaks down at an extreme charge, by joining its anions with more holes than the parts bring or by further atoms leaving their sites, though most that have a milder charge's shape do count, as do most pairs with v_O at +2. Such states weren't searched in full. A state's energy is its cell's less the perfect cell's, with its electrons exchanged at the valence band's top and no reservoir for its atoms. Its nearest atoms are in Å from its middle. An atom's moment is the spin in its share of the cell, which can be a neighbour's dangling bond's. A small v is a vacancy.", "notes_with_values_in_HSE06_unless_they_name_another_method": ["Some of these results are doubtful; see the notes after them."], "band_gap_eV": {"HSE06": 5.3, "r2SCAN": 4.36}, "stable_charges_in_HSE06": [2, 1, 0, -1, -2], "charge_transition_levels": [{"transition": "(+2/+1)", "above_valence_band_eV": {"HSE06": 0.28, "r2SCAN": -0.13, "r2SCAN_in_the_large_cell": -0.12}, "below_conduction_band_in_HSE06_eV": 5.02}, {"transition": "(+1/0)", "above_valence_band_eV": {"HSE06": 0.75, "r2SCAN": 0.38, "r2SCAN_in_the_large_cell": 0.4}, "below_conduction_band_in_HSE06_eV": 4.55}, {"transition": "(0/-1)", "above_valence_band_eV": {"HSE06": 2.24, "r2SCAN": 1.79, "r2SCAN_in_the_large_cell": 1.8}, "below_conduction_band_in_HSE06_eV": 3.06}, {"transition": "(-1/-2)", "above_valence_band_eV": {"HSE06": 4.79, "r2SCAN": 4.21, "r2SCAN_in_the_large_cell": 4.19}, "below_conduction_band_in_HSE06_eV": 0.52}], "states": [{"method": "HSE06, with r²SCAN's change to the finer mesh in its energy", "charge": 2, "stable_for_fermi_levels_eV": [0.0, 0.28], "net_spin_μB": 0, "structure": "A 4-fold site of C is empty.", "energy_eV": {"HSE06": 256.838}, "of_which_Kumagai_Oba_correction_eV": 0.89, "nearest_atoms": ["C -0.98 -0.98 0.98", "C -0.98 0.98 -0.98", "C 0.98 0.98 0.98", "C 0.98 -0.98 -0.98"]}, {"method": "HSE06, with r²SCAN's change to the finer mesh in its energy", "charge": 1, "stable_for_fermi_levels_eV": [0.28, 0.75], "net_spin_μB": 1, "structure": "A 4-fold site of C is empty. Its largest moments, in μB, are 0.61 on C and 0.33 on C.", "energy_eV": {"HSE06": 257.122}, "of_which_Kumagai_Oba_correction_eV": 0.168, "nearest_atoms": ["C -0.97 0.97 -0.96", "C -0.98 -0.94 0.98", "C 0.96 0.97 0.97", "C 0.99 -0.96 -0.99"]}, {"method": "HSE06, with r²SCAN's change to the finer mesh in its energy", "charge": 0, "stable_for_fermi_levels_eV": [0.75, 2.24], "net_spin_μB": 0, "structure": "A 4-fold site of C is empty. Its largest moments, in μB, are -0.58 on C, 0.57 on C, 0.57 on C and -0.55 on C. With opposed moments it may be a broken-symmetry stand-in, in which case the true spin state and the gaps to other spins may differ.", "energy_eV": {"HSE06": 257.872}, "of_which_Kumagai_Oba_correction_eV": 0, "nearest_atoms": ["C 0.94 0.97 0.97", "C -0.94 -0.97 0.97", "C -0.94 0.97 -0.97", "C 0.94 -0.97 -0.97"], "next_state_found": {"method": "HSE06, with r²SCAN's change to the finer mesh in its energy", "higher_by_eV": {"HSE06": 0.1}, "net_spin_μB": 2, "structure": "A 4-fold site of C is empty. Its largest moments, in μB, are 0.63 on C, 0.63 on C, 0.63 on C and -0.34 on C. With opposed moments it may be a broken-symmetry stand-in, in which case the true spin state and the gaps to other spins may differ."}}, {"method": "HSE06, with r²SCAN's change to the finer mesh in its energy", "charge": -1, "stable_for_fermi_levels_eV": [2.24, 4.79], "net_spin_μB": 3, "structure": "A 4-fold site of C is empty. Its largest moments, in μB, are 0.58 on C, 0.58 on C, 0.58 on C and 0.58 on C.", "energy_eV": {"HSE06": 260.115}, "of_which_Kumagai_Oba_correction_eV": 0.41, "nearest_atoms": ["C -0.95 -0.95 -0.95", "C 0.95 0.95 -0.95", "C 0.95 -0.95 0.95", "C -0.95 0.95 0.95"], "next_state_found": {"method": "HSE06", "higher_by_eV": {"HSE06": 0.33}, "net_spin_μB": 1, "structure": "A 4-fold site of C is empty. Its largest moments, in μB, are -0.67 on C, 0.48 on C, 0.48 on C and 0.48 on C. With opposed moments it may be a broken-symmetry stand-in, in which case the true spin state and the gaps to other spins may differ."}}, {"method": "HSE06, with r²SCAN's change to the finer mesh in its energy", "charge": -2, "stable_for_fermi_levels_eV": [4.79, 5.3], "net_spin_μB": 2, "structure": "A 4-fold site of C is empty. Its largest moments, in μB, are 0.53 on C, 0.52 on C and 0.51 on C.", "energy_eV": {"HSE06": 264.905}, "of_which_Kumagai_Oba_correction_eV": 1.42, "nearest_atoms": ["C 0.95 0.92 -0.96", "C -0.93 -0.95 -0.96", "C 0.95 -0.95 0.93", "C -0.96 0.96 0.97"]}, {"method": "HSE06, with r²SCAN's change to the finer mesh in its energy", "charge": -3, "stable_for_fermi_levels_eV": null, "net_spin_μB": 1, "structure": "A 4-fold site of C is empty. Its largest moments, in μB, are 0.56 on C, 0.11 on C and 0.10 on C.", "energy_eV": {"HSE06": 270.505}, "of_which_Kumagai_Oba_correction_eV": 3.025}, {"method": "HSE06, with r²SCAN's change to the finer mesh in its energy", "charge": -4, "stable_for_fermi_levels_eV": null, "net_spin_μB": 0, "structure": "A 4-fold site of C is empty.", "energy_eV": {"HSE06": 276.872}, "of_which_Kumagai_Oba_correction_eV": 5.201}], "search": {"charges_tried": [-4, -3, -2, -1, 0, 1, 2, 3, 4], "r2SCAN_relaxations_in_the_small_cell": 425, "r2SCAN_relaxations_in_the_main_cell": 44, "HSE06_relaxations": 10}, "host_crystal": {"lattice": "relaxed in r²SCAN", "primitive_cell_Å": ["0.0000 1.7800 -1.7800", "-1.7800 -1.7800 0.0000", "0.0000 1.7800 1.7800"], "atoms_Å": ["C -1.3350 0.4450 -1.3350", "C -0.4450 1.3350 1.3350"], "static_permittivity_in_r2SCAN_xx_yy_zz": [5.8, 5.8, 5.8], "supercells": {"small": {"atoms": 96, "nearest_image_Å": 8.7}, "main": {"atoms": 216, "nearest_image_Å": 10.7, "matrix": [[-3, 0, 3], [-3, 0, -3], [-3, -6, -3]], "k_point": [0.23, -0.23, -0.25]}, "large": {"atoms": 512, "nearest_image_Å": 14.2}}}, "notes_on_the_results": {"notes_with_values_in_HSE06_unless_they_name_another_method": ["v_C(0) has another spin within 0.1 eV, so its spin is undecided."]}, "run_times": ["search of many r²SCAN relaxations, four at a time, in the small cell, 9 runs (95 atoms): 170 to 682 s each on 16 vCPUs (AMD EPYC).", "r²SCAN relaxation, in the main cell, 45 runs: 27 to 144 s each on 8 vCPUs (AMD EPYC).", "HSE06 band edges, in the primitive cell (2 atoms): 8 s on 32 vCPUs (AMD EPYC).", "r²SCAN band edges, in the primitive cell, 2 runs (2 atoms): 6 to 27 s each on 32 vCPUs (AMD EPYC).", "HSE06 relaxation, in the main cell, 11 runs: 4 to 10 s each on one H100.", "r²SCAN single point, in the main cell on 2×2×2 k-points, 18 runs: 36 to 126 s each on 16 vCPUs (AMD EPYC).", "r²SCAN single point, in the main cell, 8 runs: 24 to 73 s each on 8 vCPUs (AMD EPYC).", "r²SCAN relaxation, in the large cell: 44 s on 32 vCPUs (AMD EPYC).", "r²SCAN relaxation, in the large cell, 6 runs: 6 to 16 s each on one H100."]}